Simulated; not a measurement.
{"formula": "AgCd2GaS4", "space_group": "I-42m", "property": "point defect", "of": {"defect": "In on Cd's site"}, "method": {"name": "HSE06 supercell at one k-point, with the atoms held where r²SCAN left them after a search in PBEsol, and corrected for its size", "program": "VASP 6.6.1, with our DFT code for the band gap and the permittivities, and pydefect 0.10.1 for the correction"}, "notes": ["Charges from +1 to −1 were calculated, in a supercell of 48 atoms whose images lie 10.7 Å apart. There, at one mean-value k-point, away from Γ, VASP relaxed eight defect structures with PBEsol, and then, with r²SCAN, the best at each charge that the defect held. A relaxation stops, often at its first step in the second functional, once it is predicted to gain under 4 meV more in the first or 8 meV in the second, and that gain is counted. One that runs out of steps may have up to 50 meV left. The size correction (after Kumagai and Oba) uses a static permittivity of 9.0 to 9.2 by axis.", "Only the nearest neighbours are listed, so longer bonds may be left out.", "A shallow level's depth isn't the hybrid's own, since the model takes its mass and permittivity from the study in r²SCAN.", "The remaining notes are on the crystal's structure and ground state.", "r²SCAN puts Cu's and Ag's filled d levels too high, so such a compound's gap is typically 0.6 to 1.1 eV too narrow, and can close."], "caution": "Some of these results are doubtful; see the notes after them.", "structure": {"cell": {"a": 5.829, "c": 11.036}, "sites": [["Ag", "2a", 0, 0, 0], ["Cd", "4d", 0, 0.5, 0.25], ["Ga", "2b", 0, 0, 0.5], ["S", "8i", 0.2292, 0.2292, 0.3834]], "relaxed_in": "r²SCAN", "starting_structure": "a calculated one from the Alexandria database"}, "values": {"host_band_gap_eV": 2.1, "stable_charges": [1, 0], "transition_levels": [{"charges": "+1/0", "above_valence_band_eV": 2.07, "below_conduction_band_eV": 0.03, "kind": "shallow donor"}]}, "ground_state": {"method": "r²SCAN", "program": "our DFT code", "energy_above_hull_meV_per_atom": 1, "magnetic_order": "none"}, "notes_on_the_results": {"notes": ["VASP then ran HSE06 on two of the defect's structures and on the perfect cell, with the atoms held. Those are the states that were stable in r²SCAN or might become so, and the hybrid hasn't tested any other charge. The valence-band top is the perfect cell's highest level, moved by r²SCAN's step from its k-point to the true top, and the gap of 2.1 eV is HSE06's by our DFT code.", "As the Fermi level rises through the gap, the defect's charge goes from +1 to 0. (+1/0) is shallow: no deeper state of its electron was found, and a hydrogen-like model with a calculated band mass of 0.18 free-electron masses binds it by roughly 0.029 eV. No negative state was found to be stable in the gap.", "Counting from the valence-band top, the study from r²SCAN's energies, in the same gap, has (+1/0) shallow, about 0.029 eV from the conduction-band bottom by a hydrogen-like model.", "At a charge of +1, it has 4 S at 2.47 Å, where Cd had 4 S at 2.54 Å.", "Another form of this crystal is 2 meV per atom lower, so this one may be unstable to a distortion that this supercell can't hold."], "on_the_method": {"known_error": "Twenty donors' levels were 0.13 eV from measured ones on average, but the eight deeper than 0.1 eV were 0.3 off and the worst 1.2."}}, "run_times": {"this_property": ["Our DFT code, r²SCAN single point (8 atoms, 75 k-points): 6 s on 4 vCPUs (AMD EPYC).", "Our DFT code, HSE06 single point with band energies (8 atoms, 75 k-points, bands at 2 k-points): 48 s on 16 vCPUs (AMD EPYC).", "Our DFT code, r²SCAN single point with band energies (8 atoms, 5×5×5 k-mesh, bands at 4 k-points): 8 s on 4 vCPUs (AMD EPYC).", "Our DFT code, r²SCAN DFPT Γ-point phonons, permittivity and Born charges with their ground state (8 atoms, 147 k-points, further k-points of its own for the field's response): 43 s on 16 vCPUs (AMD EPYC).", "pydefect, finite-size charge corrections, 14 runs: 2 to 3 s each on 4 vCPUs (AMD EPYC), summing to 31 s.", "Its runs, timed or not, include those on the perfect crystal, and the semilocal search for the defect's structures."]}}